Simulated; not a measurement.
{"formula": "K2ZrSi3O9", "space_group": "P6_3/m", "property": "electronic permittivity and Born charges", "method": {"name": "HSE06 perturbation theory, with the ions held, on the structure from r²SCAN", "program": "dft", "known_error": "In our tests of HSE06 on 19 crystals without moments, the electronic permittivity was typically 2% from the measured one, and at worst 35% too low."}, "notes": ["The indices and the reflectance, at normal incidence, hold well below the gap and above the vibrations, and the polarisability is by Clausius and Mossotti's relation. A single permittivity is a mean over directions, and the single index and the reflectance follow from the mean electronic permittivity. The principal indices are listed lowest first, and the birefringence is their spread.", "Tensors have x along a and y in the plane of a and b, and a Born tensor is that of the atom at its site's listed position, with a row for each direction of the field. An element's sites are numbered in the structure's order.", "The structure's stability wasn't tested in HSE06.", "The remaining notes are on the crystal's structure and ground state.", "The gap in r²SCAN is typically 20 to 30% too narrow, by our tests."], "values": {"electronic_permittivity": 2.63, "refractive_index": 1.62, "principal_refractive_indices": [1.609, 1.609, 1.647], "birefringence": 0.038, "reflectance_below_the_gap": 0.056, "electronic_polarisability_Å3_per_formula_unit": 17.9, "electronic_permittivity_tensor": [[2.59, 0, 0], [0, 2.59, 0], [0, 0, 2.71]], "born_charges_e": [{"site": "K", "mean": 1.23, "tensor": [[1.29, 0, 0], [0, 1.29, 0], [0, 0, 1.1]]}, {"site": "Zr", "mean": 5.06, "tensor": [[4.75, -0.45, 0], [0.45, 4.75, 0], [0, 0, 5.68]]}, {"site": "Si", "mean": 3.34, "tensor": [[3.43, 0.75, 0], [0.27, 3.11, 0], [0, 0, 3.47]]}, {"site": "O1", "mean": -1.82, "tensor": [[-1.47, -0.59, 0], [-0.36, -2.77, 0], [0, 0, -1.22]]}, {"site": "O2", "mean": -2.01, "tensor": [[-1.82, 0.56, -0.78], [0.53, -1.77, 0.57], [-0.81, 0.67, -2.44]]}]}, "measured": ["Measured: refractive index 1.658 (wadeite, single crystal, at 589 nm, along c, natural mineral, minor Ti and Na).", "Measured: refractive index 1.624 (wadeite, at 589 nm, in the basal plane).", "Measured on K2ZrSi3O9 (wadeite, P-6): size of the birefringence 0.03 (at 589 nm)."], "structure": {"cell": {"a": 6.927, "c": 10.242}, "sites": [["K", "4f", "1/3", "2/3", 0.0547], ["Zr", "2b", 0, 0, 0], ["Si", "6h", 0.3859, 0.1241, 0.25], ["O", "6h", 0.4841, 0.3949, 0.25], ["O", "12i", 0.0161, 0.7611, 0.6167]], "relaxed_in": "r²SCAN", "starting_structure": "a measured one from the Crystallography Open Database"}, "ground_state": {"method": "r²SCAN", "program": "dft", "energy_above_hull_meV_per_atom": 0, "magnetic_order": "none"}, "run_times": {"this_property": ["HSE06 single point (30 atoms, 18 k-points): 17 s on 16 vCPUs (Intel Xeon).", "HSE06 DFPT permittivity and Born charges with their ground state (30 atoms, 18 k-points, further k-points of its own for the field's response): 75 s on 32 vCPUs (Intel Xeon).", "Together these used 45 vCPU-minutes."]}}